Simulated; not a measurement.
{"formula": "Ca3ZnMnO6", "space_group": "R-3c", "property": "phonon spectrum", "method": {"name": "harmonic phonons by finite displacements in r²SCAN+U", "program": "The DFT code for the forces and phonopy 4.13 for the interpolation, with our own scripts for the force constants and sums", "known_error": "In our tests of r²SCAN on magnetic insulators, mostly with a U, the highest optical frequency at Γ, without any longitudinal shift, was typically 1% from the measured one and at worst 35% (17 crystals), and the entropy, which lacks the spins' part, up to 22% too low (4)."}, "notes": ["The force constants are from frozen waves at 4 distinct wavevectors, on a superlattice that is at least 12 Å across.", "The LO–TO splitting is from Born charges and ε∞ found by perturbation theory with PBEsol+U, on the crystal as relaxed in PBEsol+U, with a U of 3.9 eV on Mn, so the longitudinal modes and the highest frequency are less sure than the rest.", "The sums over the modes are given whether or not the crystal survives to each temperature, and leave out anharmonicity, thermal expansion and the spins' part.", "An instability between the calculated wavevectors could be missed, as could a weak one to a uniform strain.", "The Debye temperature is that of a Debye spectrum with the same mean frequency, and can lie far from the usual one, which rests on the sound waves.", "The dispersion's lines are in the reciprocal axes of the conventional cell, and run from Γ up to the wave that doubles the primitive cell. A point with * is interpolated, which is least sure for the lowest branches, and can make a real mode imaginary. At ζ = 0 the longitudinal modes have their shift for that direction.", "Wavevectors q are in the reciprocal axes of the conventional cell.", "The remaining notes are on the crystal's structure and ground state.", "In our tests on oxides, the gap in r²SCAN with a U missed measured ones by 0.5 eV on average, and was about as often too wide as too narrow.", "r²SCAN+U can choose the wrong magnetic order, or give one to a crystal that really has none."], "values": {"has_imaginary_modes": false, "highest_frequency_cm-1": 672, "optical_frequencies_at_gamma_cm-1": [116, 116, 139, 139, 165, 173, 173, 173, 178, 193, 193, 194, 196, 196, 198, 198, 204, 220, 225, 233, 233, 233, 241, 241, 253, 253, 262, 269, 269, 290, 294, 297, 297, 297, 305, 305, 313, 380, 380, 400, 400, 418, 418, 424, 436, 440, 440, 446, 446, 503, 508, 508, 521, 528, 537, 537, 573, 573, 574, 577, 577, 658, 667], "frequencies_at_zone_boundary_cm-1": {"q = (1/2, 0, 1/2)": [92, 92, 109, 109, 139, 139, 144, 144, 152, 152, 172, 172, 184, 184, 192, 192, 199, 199, 208, 208, 215, 215, 220, 220, 233, 233, 244, 244, 252, 252, 280, 280, 285, 285, 300, 300, 331, 331, 341, 341, 355, 355, 408, 408, 420, 420, 433, 433, 446, 446, 452, 452, 503, 503, 522, 522, 541, 541, 556, 556, 571, 571, 646, 646, 665, 665], "q = (0, 1/2, 1)": [96, 102, 113, 117, 117, 122, 125, 140, 147, 156, 163, 172, 185, 185, 195, 195, 207, 208, 209, 211, 212, 223, 225, 227, 246, 246, 248, 253, 261, 269, 275, 282, 284, 287, 288, 290, 302, 304, 321, 325, 370, 381, 386, 406, 413, 418, 440, 440, 448, 451, 452, 453, 505, 505, 508, 514, 529, 529, 569, 577, 578, 578, 644, 658, 660, 672], "q = (0, 0, 3/2)": [121, 121, 121, 121, 129, 129, 143, 143, 143, 143, 167, 167, 190, 190, 190, 190, 202, 202, 214, 214, 214, 214, 228, 228, 228, 228, 244, 244, 260, 260, 260, 260, 284, 284, 296, 296, 337, 337, 352, 352, 352, 352, 402, 402, 402, 402, 436, 436, 445, 445, 445, 445, 508, 508, 509, 509, 509, 509, 609, 609, 617, 617, 617, 617, 667, 667]}, "dispersion_cm-1": {"(ζ, 0, 0)": {"ζ = 0": [0, 0, 0, 116, 116, 139, 140, 165, 173, 173, 174, 178, 193, 193, 194, 196, 196, 198, 198, 204, 220, 225, 233, 233, 233, 241, 253, 253, 258, 262, 269, 290, 294, 297, 297, 297, 302, 305, 313, 351, 380, 382, 400, 400, 418, 420, 424, 436, 440, 440, 446, 468, 503, 508, 521, 528, 537, 537, 538, 573, 573, 574, 577, 658, 665, 667], "ζ = 3/4*": [96, 103, 111, 114, 121, 125, 132, 142, 147, 153, 159, 174, 178, 184, 193, 193, 202, 205, 214, 218, 218, 224, 225, 231, 233, 244, 246, 254, 258, 263, 271, 274, 279, 290, 297, 301, 305, 315, 321, 340, 371, 374, 394, 398, 416, 422, 432, 442, 444, 449, 452, 452, 500, 505, 508, 514, 522, 525, 569, 571, 590, 603, 639, 649, 661, 671], "ζ = 3/2": [96, 102, 113, 117, 117, 122, 125, 140, 147, 156, 163, 172, 185, 185, 195, 195, 207, 208, 209, 211, 212, 223, 225, 227, 246, 246, 248, 253, 261, 269, 275, 282, 284, 287, 288, 290, 302, 304, 321, 325, 370, 381, 386, 406, 413, 418, 440, 440, 448, 451, 452, 453, 505, 505, 508, 514, 529, 529, 569, 577, 578, 578, 644, 658, 660, 672]}, "(ζ, ζ, 0)": {"ζ = 0": [0, 0, 0, 116, 116, 139, 140, 165, 173, 173, 174, 178, 193, 193, 194, 196, 196, 198, 198, 204, 220, 225, 233, 233, 233, 241, 253, 253, 258, 262, 269, 290, 294, 297, 297, 297, 302, 305, 313, 351, 380, 382, 400, 400, 418, 420, 424, 436, 440, 440, 446, 468, 503, 508, 521, 528, 537, 537, 538, 573, 573, 574, 577, 658, 665, 667], "ζ = 1/3*": [79, 88, 115, 119, 122, 127, 138, 145, 150, 157, 170, 174, 179, 186, 192, 198, 201, 202, 204, 213, 218, 219, 226, 232, 239, 242, 247, 247, 259, 260, 275, 277, 291, 292, 296, 298, 302, 314, 315, 331, 371, 380, 389, 408, 410, 423, 434, 440, 442, 447, 454, 456, 504, 506, 512, 517, 530, 531, 564, 565, 574, 586, 631, 659, 660, 671], "ζ = 1/2": [96, 102, 113, 117, 117, 122, 125, 140, 147, 156, 163, 172, 185, 185, 195, 195, 207, 208, 209, 211, 212, 223, 225, 227, 246, 246, 248, 253, 261, 269, 275, 282, 284, 287, 288, 290, 302, 304, 321, 325, 370, 381, 386, 406, 413, 418, 440, 440, 448, 451, 452, 453, 505, 505, 508, 514, 529, 529, 569, 577, 578, 578, 644, 658, 660, 672]}, "(0, 0, ζ)": {"ζ = 0": [0, 0, 0, 116, 116, 139, 139, 166, 173, 173, 173, 178, 193, 193, 195, 196, 196, 198, 198, 204, 220, 225, 233, 233, 233, 241, 241, 253, 253, 263, 269, 269, 294, 297, 297, 297, 305, 305, 313, 370, 380, 380, 400, 400, 418, 418, 424, 440, 440, 446, 446, 467, 503, 508, 508, 528, 537, 537, 573, 573, 574, 577, 577, 658, 660, 667], "ζ = 3/4*": [84, 84, 106, 106, 133, 138, 138, 143, 143, 149, 166, 178, 178, 189, 192, 194, 194, 201, 201, 202, 211, 228, 228, 230, 238, 239, 239, 258, 258, 264, 264, 284, 287, 287, 288, 295, 328, 329, 329, 352, 355, 355, 410, 410, 412, 412, 439, 439, 442, 446, 446, 463, 502, 502, 507, 509, 530, 530, 567, 567, 570, 623, 623, 652, 662, 669], "ζ = 3/2": [121, 121, 121, 121, 129, 129, 143, 143, 143, 143, 167, 167, 190, 190, 190, 190, 202, 202, 214, 214, 214, 214, 228, 228, 228, 228, 244, 244, 260, 260, 260, 260, 284, 284, 296, 296, 337, 337, 352, 352, 352, 352, 402, 402, 402, 402, 436, 436, 445, 445, 445, 445, 508, 508, 509, 509, 509, 509, 609, 609, 617, 617, 617, 617, 667, 667]}}, "density_of_states": {"bin_width_cm-1": 40, "percent_of_modes": [0, 1, 5, 8, 11, 14, 9, 8, 5, 3, 8, 6, 6, 4, 5, 2, 5]}, "mean_frequency_cm-1": 327, "mean_frequency_by_element_cm-1": {"Ca": 225, "Zn": 166, "Mn": 353, "O": 401}, "debye_temperature_of_the_mean_frequency_K": 628, "widest_gap_cm-1": 30, "branch_groups": [{"branches": 52, "range_cm-1": [0, 468], "kinetic_energy_percent": {"O": 46, "Ca": 34, "Zn": 11}}, {"branches": 14, "range_cm-1": [498, 672], "kinetic_energy_percent": {"O": 87, "Mn": 11}}], "zero_point_energy_meV_per_atom": 60.9, "vibrational_free_energy_meV_per_atom": {"50 K": 61, "100 K": 60, "200 K": 51, "298 K": 35, "600 K": -53, "1000 K": -226}, "vibrational_entropy_J_per_K_mol_atoms": {"50 K": 0.8, "100 K": 4.1, "200 K": 12.4, "298 K": 19.7, "600 K": 35.0, "1000 K": 47.3}, "isochoric_heat_capacity_J_per_K_mol_atoms": {"50 K": 2.2, "100 K": 8.0, "200 K": 16.1, "298 K": 19.9, "600 K": 23.5, "1000 K": 24.4}, "isochoric_specific_heat_at_298_K_J_per_g_K": 0.651, "mean_on_site_force_constant_N_per_m": {"Ca": 132, "Zn": 131, "Mn": 495, "O": 174}, "rms_displacement_along_one_axis_at_298_K_Å": {"Ca": 0.075, "Zn": 0.082, "Mn": 0.057, "O": 0.083}, "rms_displacement_along_one_axis_at_0_K_Å": {"Ca": 0.046, "Zn": 0.043, "Mn": 0.035, "O": 0.057}, "rms_displacement_by_axis_at_298_K_Å": {"Ca": {"c": 0.074, "perpendicular to c": 0.075}, "Zn": {"c": 0.062, "perpendicular to c": 0.09}, "Mn": {"c": 0.054, "perpendicular to c": 0.059}, "O": {"c": 0.08, "perpendicular to c": 0.084}}}, "structure": {"cell": {"a": 9.116, "c": 10.589}, "sites": [["Ca", "18e", 0.3623, 0, 0.25], ["Zn", "6a", 0, 0, 0.25], ["Mn", "6b", 0, 0, 0], ["O", "36f", 0.0248, 0.1787, 0.3924]], "relaxed_in": "r²SCAN+U (U = 1.7 eV on Mn)", "starting_structure": "a calculated one from the Materials Project"}, "ground_state": {"method": "r²SCAN+U", "program": "dft", "energy_above_hull_meV_per_atom": 0, "magnetic_order": "antiferromagnetic"}, "notes_on_the_results": {"notes": ["The optical frequencies at Γ are without the shift of the longitudinal modes, which takes none above the highest.", "The zone's boundary is listed only where a wave doubles the cell. The softest mode there has 49% of its kinetic energy on Zn, 25% on Ca and 20% on O, and moves the atoms mostly perpendicular to c. Zn moves furthest.", "The forces are those of its calculated antiferromagnetic order at 0 K."]}, "run_times": {"this_property": ["r²SCAN+U single point, 58 runs (spin-polarised): from 19 s (22 atoms, 128 k-points) to 2.0 min (44 atoms, 64 k-points) on 16 vCPUs (AMD EPYC), summing to 81 min.", "PBEsol+U single point (22 atoms, 54 k-points, spin-polarised): 13 s on 4 vCPUs (AMD EPYC).", "PBEsol+U single point (22 atoms, 160 k-points, spin-polarised): 16 s on 16 vCPUs (AMD EPYC).", "PBEsol+U relaxation (22 atoms, 54 k-points, spin-polarised, 6 steps): 15 s on 16 vCPUs (AMD EPYC).", "PBEsol+U single point with band energies, 3 runs (22 atoms, 160 k-points, spin-polarised): from 13 s (bands at 19 k-points) to 18 s (bands at 47 k-points) on 16 vCPUs (AMD EPYC), summing to 48 s.", "PBEsol+U DFPT permittivity and Born charges with their ground state (22 atoms, 54 k-points, 96-point k-mesh for the field's response in a reduced basis, spin-polarised): 3.0 min on 16 vCPUs (AMD EPYC).", "phonopy, phonon spectrum and thermal properties from given force constants (22 atoms): 8 s on 4 vCPUs (Intel Xeon).", "phonopy, phonon density of states from given force constants (22 atoms): 2 s on 4 vCPUs (Intel Xeon).", "phonopy, phonon dispersion from given force constants (22 atoms): 2 s on 4 vCPUs (Intel Xeon).", "Together these used 23 vCPU-hours."]}}